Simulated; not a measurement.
{"formula": "LiAlSi2O6", "space_group": "C2/c", "property": "point defect", "of": {"defect": "Mg on Al's site"}, "method": {"name": "HSE06 supercell at one k-point, with the atoms held where r²SCAN left them after a search in PBEsol, and corrected for its size", "program": "VASP 6.6.1, with our DFT code for the band gap and the permittivities, and pydefect 0.10.1 for the correction", "known_error": "Only two deep acceptors' levels were checked, which were 0.06 and 0.13 eV deeper than measured; it binds localised holes less deeply than our study in r²SCAN, by up to 2 eV in the widest gaps."}, "notes": ["Charges from +1 to −1 were calculated, in a supercell of 80 atoms whose images lie 9.5 Å apart. There, at one mean-value k-point, away from Γ, VASP relaxed nine defect structures with PBEsol, and then, with r²SCAN, the best at each charge that the defect held. A relaxation stops, often at its first step in the second functional, once it is predicted to gain under 4 meV more in the first or 8 meV in the second, and that gain is counted. One that runs out of steps may have up to 50 meV left. The size correction (after Kumagai and Oba) uses a static permittivity of 7.0 to 13.4 by axis.", "Only the nearest neighbours are listed, so longer bonds may be left out.", "The remaining notes are on the crystal's structure and ground state.", "The gap in r²SCAN is typically 20 to 30% too narrow, by our tests."], "caution": "Some of these results are doubtful; see the notes after them.", "values": {"host_band_gap_eV": 7.54, "stable_charges": [0, -1], "further_charges_may_be_stable": true, "transition_levels": [{"charges": "0/-1", "above_valence_band_eV": 0.92, "below_conduction_band_eV": 6.62}]}, "structure": {"cell": {"a": 9.495, "b": 8.388, "c": 5.221, "beta": 110.42}, "sites": [["Li", "4e", 0, 0.2284, 0.25], ["Al", "4e", 0, 0.5929, 0.25], ["Si", "8f", 0.2061, 0.0937, 0.7416], ["O", "8f", 0.1095, 0.4171, 0.1416], ["O", "8f", 0.1348, 0.2673, 0.6997], ["O", "8f", 0.1441, 0.0158, 0.4367]], "relaxed_in": "r²SCAN", "starting_structure": "a measured one from the Crystallography Open Database"}, "ground_state": {"method": "r²SCAN", "program": "our DFT code", "energy_above_hull_meV_per_atom": 7, "magnetic_order": "none"}, "notes_on_the_results": {"notes": ["VASP then ran HSE06 on two of the defect's structures and on the perfect cell, with the atoms held. Those are the states that were stable in r²SCAN or might become so, and the hybrid hasn't tested any other charge. The valence-band top is the perfect cell's highest level, moved by r²SCAN's step from its k-point to the true top, and the gap of 7.5 eV is HSE06's by our DFT code.", "As the Fermi level rises through the gap, the defect's charge goes from 0 to −1. (0/−1) lies 0.92 eV above the valence-band top and 6.62 eV below the conduction-band bottom. No positive state was found to be stable in the gap (but no starting structure put a second hole into the first one's distortion).", "Counting from the valence-band top, the study from r²SCAN's energies, in the same gap, has (0/−1) at 1.91 eV. That study's energy at a charge of 0 isn't plain r²SCAN's, whose self-interaction tends to spread a carrier. The trapped hole's energy is taken from its orbital, as calculated in the same structure without that carrier.", "At a charge of −1, it has 6 O at 1.94 to 2.12 Å, where Al had 6 O at 1.82 to 2.00 Å. At a charge of 0, with one unpaired electron and 77% of the atoms' spin on one O, it has 6 O at 1.94 to 2.07 Å, where Al had 6 O at 1.82 to 2.00 Å.", "With self-interaction taken out, the study in r²SCAN traps a hole 1.91 eV from the valence-band top, at a charge of 0. Methods can differ by half an eV or more on such a carrier, even on one structure.", "HSE06 often makes so wide a gap too narrow, by a few tenths of an eV or, in the widest, by over 2 eV, so levels may lie further from one edge or both than is given, and one just inside the true gap may be missed."]}, "run_times": {"this_property": ["Our DFT code, r²SCAN single point (20 atoms, 48 k-points): 7 s on 4 vCPUs (AMD EPYC).", "Our DFT code, HSE06 single point with band energies (20 atoms, 30 k-points, bands at 1 k-point): 32 s on 16 vCPUs (AMD EPYC).", "Our DFT code, r²SCAN single point with band energies (20 atoms, 96 k-points, bands at 4 k-points): 13 s on 4 vCPUs (AMD EPYC).", "Our DFT code, r²SCAN DFPT Γ-point phonons, permittivity and Born charges with their ground state (20 atoms, 48 k-points, further k-points of its own for the field's response): 26 s on 16 vCPUs (AMD EPYC).", "pydefect, finite-size charge corrections, 16 runs: 2 to 4 s each on 4 vCPUs (AMD EPYC), summing to 40 s.", "Its runs, timed or not, include those on the perfect crystal, and the semilocal search for the defect's structures."]}}